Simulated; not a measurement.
{"formula": "CaIrZn", "space_group": "C2/m", "property": "plasma frequency and Fermi velocity", "method": {"name": "r²SCAN", "program": "The DFT code and BoltzTraP2 26.3.1", "known_error": "In our tests on 28 metals, its plasma frequencies missed the measured ones by 13% in the median and were mostly too high, most of all in the magnets Fe and FeSn, at 1.7 and 2.6 times the measured."}, "notes": ["BoltzTraP2 interpolated the bands from 3420 irreducible k-points. The sums over the Fermi surface are at 300 K, without spin–orbit coupling. The plasma frequency is Drude's, unscreened. All electrons are taken to have one mean free path λ, which isn't calculated. Correlations that make electrons heavier are left out."], "structure": {"cell": {"a": 10.49, "b": 4.207, "c": 7.127, "beta": 128.32}, "sites": [["Ca", "4i", 0.0723, 0, 0.3168], ["Ir", "4i", 0.3602, 0, 0.3126], ["Zn", "4i", 0.2912, 0, 0.8995]], "relaxed_in": "r²SCAN", "starting_structure": "a calculated one, made by putting other elements into a structure from the Materials Project or the Crystallography Open Database and relaxing it with the learned potential PET-OMat"}, "values": {"plasma_frequency_eV": 2.52, "rms_fermi_velocity_1e5_m_per_s": 5.01, "resistivity_times_mean_free_path_1e-16_ohm_m2": 41.6, "lowest_plasma_frequency_eV": 1.9, "highest_plasma_frequency_eV": 3.1, "resistivity_times_mean_free_path_along_best_axis_1e-16_ohm_m2": 28.2, "resistivity_times_mean_free_path_along_worst_axis_1e-16_ohm_m2": 70.1}, "ground_state": {"method": "r²SCAN", "program": "dft", "energy_above_hull_meV_per_atom": 58, "magnetic_order": "none"}, "notes_on_the_results": {"notes": ["The plasma frequency is 3.10 eV at 3° from the normal to the ab plane, 2.43 along b and 1.90 at 3° from a, with a root mean square of 2.52. On their own k-mesh, these sums have 0.20 states per eV and atom at the Fermi level.", "The resistivity times λ is 28.2 × 10⁻¹⁶ Ω m² at 8° from the normal to the ab plane, 44.8 along b and 70.1 at 8° from a, with a harmonic mean of 41.6.", "The remaining notes are on the crystal's structure and ground state.", "Another structure of this formula, one from Alexandria in space group Imma, lies 34 meV per atom below the crystal."]}, "run_times": {"this_property": ["r²SCAN single point with band energies (6 atoms, 384 k-points, bands at 176 k-points): 21 s on 4 vCPUs (AMD EPYC).", "r²SCAN single point with band energies, 7 runs (6 atoms, 384 k-points): from 7 s (bands at 320 k-points) to 23 s (bands at 1,710 k-points) on 16 vCPUs (AMD EPYC), summing to 1.7 min.", "BoltzTraP2, band interpolation and Boltzmann transport, 3 runs (6 atoms, 3 bands): from 5 s (176 irreducible k-points) to 9 s (1,224 irreducible k-points) on 4 vCPUs (AMD EPYC), summing to 19 s.", "BoltzTraP2, band interpolation and Boltzmann transport (6 atoms, 3 bands, 3,420 irreducible k-points): 34 s on 32 vCPUs (AMD EPYC).", "Together these used 49 vCPU-minutes."]}}